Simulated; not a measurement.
{"formula": "Sr4Al6O12Se", "space_group": "I-43m", "property": "electric field gradients and quadrupole couplings", "method": {"name": "r²SCAN", "program": "dft", "known_error": "In our tests on 74 crystals, 83 quadrupole couplings of various elements lay typically 10% from the measured ones, and within 25% four times in five, though small ones can be far off."}, "notes": ["The gradients are for atoms at rest. Vzz is the tensor's principal value of largest size. A coupling is the size of eQVzz/h, for the isotope's tabulated quadrupole moment Q (Stone, IAEA, INDC(NDS)-0833, 2021).", "The remaining notes are on the crystal's structure and ground state.", "The gap in r²SCAN is typically 20 to 30% too narrow, by our tests."], "structure": {"cell": {"a": 9.319}, "sites": [["Sr", "8c", 0.1921, 0.1921, 0.1921], ["Al", "12d", 0.25, 0.5, 0], ["O", "24g", 0.1537, 0.1537, 0.453], ["Se", "2a", 0, 0, 0]], "relaxed_in": "r²SCAN", "starting_structure": "a calculated one from the Materials Project"}, "values": {"sites": {"Sr": {"Vzz_1e21_V_per_m2": 2.62, "asymmetry": 0.0, "isotope": "87Sr", "quadrupole_coupling_size_MHz": 19.3, "highest_NQR_line_MHz": 3.22}, "Al": {"Vzz_1e21_V_per_m2": 1.21, "asymmetry": 0.0, "Vzz_axis": "along ⟨100⟩", "isotope": "27Al", "quadrupole_coupling_size_MHz": 4.28, "highest_NQR_line_MHz": 1.28}, "O": {"Vzz_1e21_V_per_m2": 2.28, "asymmetry": 0.65, "isotope": "17O", "quadrupole_coupling_size_MHz": 1.41, "highest_NQR_line_MHz": 0.397}, "Se": {"Vzz_1e21_V_per_m2": 0.0}}}, "ground_state": {"method": "r²SCAN", "program": "dft", "energy_above_hull_meV_per_atom": 2, "magnetic_order": "none"}, "notes_on_the_results": {"notes": ["Among the atoms of Al, Vzz lies along 3 different directions.", "By Löwdin's projections, Al's p orbital along the axis of Vzz holds 0.38 electrons, and the two across it 0.42 each on average. These counts move charge from anions to cations, so they compare only between sites with like neighbours, and to about 0.03 electron. In our tests an imbalance of under 0.2 electron followed the gradient poorly."]}, "run_times": {"this_property": ["r²SCAN single point with electric field gradients (23 atoms, 5×5×5 k-mesh): 10 s on 4 vCPUs (AMD EPYC).", "r²SCAN single point (23 atoms, 5×5×5 k-mesh): 17 s on 4 vCPUs (AMD EPYC).", "Together these used 1.8 vCPU-minutes."]}}